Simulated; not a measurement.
{"layers_of": "O", "formula": "O", "series": "Only the coverage changes.", "face": "RuAl(110)", "about": "Part of a network of reactions for the thermal atomic layer deposition of RuAl on itself. The slab was cut from the crystal at rev-vdW-DF2's lattice (a = 2.993 Å), and is 6.3 Å thick, with its lowest 50% of atoms held and Al and Ru outermost. In rev-vdW-DF2 its surface energy is 42% above that of the lowest face that was tried, (100), at chemical potentials midway between those of the film's equilibria with its two neighbouring solids. In rev-vdW-DF2's tests of this slab with Cl, CO and an adatom, a finer k-mesh than the energies' moved an energy of adsorption by up to 0.007 eV (0.4%), a wider cell (where the site was the same) by 0.01 eV (0.6%), and more held layers by 0.05 eV (2.7%), where the percentages are of those energies' mean size. The clean slab has no moment in rev-vdW-DF2, but r²SCAN+rVV10 has a magnetic state that is 1 meV an atom lower, which isn't used.", "method": "Plane-wave PAW DFT in our DFT code. rev-vdW-DF2 made the structures and vibrations, from starts that learned potentials proposed, and r²SCAN+rVV10, optB88-vdW and RPBE are single points on those structures. optB88-vdW is close kin to rev-vdW-DF2, so their agreement shows little. RPBE has no dispersion, so it binds large fragments too weakly, to the slab and to each other. A star marks what is adsorbed. Energies are electronic, with no zero-point energy unless they say so. PET-MAD ran with D3 dispersion. The slab is Al32Ru32, with its lowest 32 atoms held, in a cell of 1.01 nm² by 22.5 Å, with a dipole correction. Its k-mesh is 2×2 shifted for structures and 3×3 for energies, which are extrapolated from a Gaussian smearing of 0.2 eV. Each energy had a search for lower electronic states. rev-vdW-DF2's also tested for a magnet, and the other methods have spin only where it found one. Each layer is the lowest that was found with every copy whole and touching the slab, and with no atom of the slab over about 1.8 Å from its site. It has to repeat with the cell, so an order that doesn't fit is missed. Copies may not come within bonding distance, of about 1.25 single bonds, except by metal, Si or B atoms, or as bare P. Nothing here tests a layer against breaking up, or against a compound of the film.", "known_errors": ["Against 9 binding energies of H, O and small molecules on Ru, Rh and Ir, derived from measurements, the mean absolute error was 0.33 eV (29% of the mean size) in rev-vdW-DF2, 0.49 (43%) in r²SCAN+rVV10, 0.33 (29%) in optB88-vdW and 0.29 (25%) in RPBE. In rev-vdW-DF2, all of them were too strong. RPBE's error is mostly that of NH₃ and two alkanes, which it binds too weakly or not at all. In rev-vdW-DF2, 7 differences between them of over 0.2 eV (0.61 on average) were 25% off, and 100% had the right sign. So rev-vdW-DF2 missed our pass mark (0.2 eV and 25%, with differences under 50% off and 85% right in sign). Trends between faces are barely tested. No measured case had a halogen, a precursor or a large ligand, or was on Mo or a compound.", "Against the 7 densest layers seen in vacuum on Ru and Rh, the mean absolute error was 0.10 of a layer (17% of the mean size) in rev-vdW-DF2, 0.14 (23%) in r²SCAN+rVV10, 0.10 (17%) in optB88-vdW and 0.08 (14%) in RPBE. Ours end where one more molecule binds by under 30 kT, partly at assumed temperatures, and Cl's and Br's were 56% and 31% too dense in rev-vdW-DF2, though slow sticking may limit the measured ones. Against 2 measured falls of binding with coverage on Ru, the mean absolute error was 0.18 eV (41% of the mean size) in rev-vdW-DF2, 0.15 (34%) in r²SCAN+rVV10, 0.18 (40%) in optB88-vdW and 0.07 (16%) in RPBE. So rev-vdW-DF2 met our pass mark (20% in the layers, and 0.2 eV and 50% in the falls). No measured case was of a large ligand, or on Mo or a compound.", "For 42 random fragments and faces, a search twice as long from another seed differed by 0.010 eV a copy on average over 216 counts (4% of their mean change with coverage), and 0.24 at worst, where no atom of the slab had moved by over 0.8 Å. Where one had, it was 0.037 eV a copy on average over 69 counts (11% of their mean change with coverage), and 0.23 at worst.", "In 54 random cases with no spin in the narrower cells, VASP's r²SCAN+rVV10 gave the changes in a copy's mean energy with coverage within 0.011 eV of this program's on average (2.4% of their mean size), and 0.05 eV at worst."], "search": "At each count the learned potential PET-MAD began 64 to 80 relaxations, of ordered and random arrangements and of changes to the lowest. Another learned potential also ranked the lowest, with short anneals. DFT relaxed up to 4 of each count, and a lower one may exist.", "reaction": "½ O2(g) → O*", "how_to_read": "A further copy's energy is the mean for those added since the row before. Structures have z from the clean slab's highest atom. Only the last listed copy vibrates, with everything else still, and it needn't be a typical one.", "clean_face_in_rev-vdW-DF2": {"sides_Å": [[10.37, 0.0], [-3.46, 9.77]], "repeats_of_its_smallest_cell": 8, "work_function_eV": 4.91, "highest_atoms_Å": "Al 6.91 6.11 -2.12; Al 1.73 6.11 -2.12; Al 5.18 3.67 -2.12; Al 8.64 1.22 -2.12; Al 0.00 3.67 -2.12; Al 3.46 1.22 -2.12; Al 3.46 8.55 -2.12; Al -1.73 8.55 -2.12; Ru 4.32 6.11 -2.13; Ru -0.86 6.11 -2.13; Ru 2.59 3.67 -2.13; Ru 6.05 1.22 -2.13; Ru 7.78 3.67 -2.13; Ru 0.86 1.22 -2.13; Ru 0.86 8.55 -2.13; Ru 6.05 8.55 -2.13; Al 5.18 7.33 0.00; Al 0.00 7.33 0.00; Al 3.46 4.89 0.00; Al 6.91 2.44 0.00; Al -1.72 4.88 0.00; Al 1.73 2.44 0.00; Al 5.18 0.00 0.00; Al 0.00 0.00 0.00; Ru 6.05 4.89 -0.03; Ru 0.87 4.89 -0.03; Ru 4.32 2.44 -0.03; Ru 7.78 0.00 -0.03; Ru -0.86 2.44 -0.03; Ru 2.59 0.00 -0.03; Ru 2.59 7.33 -0.03; Ru -2.59 7.33 -0.03"}, "layers": [{"copies": 1, "per_nm²": 1.0, "each_further_copy_eV": {"rev-vdW-DF2": -3.2, "r²SCAN+rVV10": -3.35, "optB88-vdW": -3.25, "RPBE": -2.64, "range": "0.71 eV, 23% of their mean size (0.15 eV without RPBE)", "signs": "agree"}, "in_rev-vdW-DF2": {"copies_by_their_bonds": {"O to 1 Al and 2 Ru": 1}, "bonds_to_the_slab_Å": {"O–Al": "1.80", "O–Ru": "2.02"}, "mean_bader_charge_e": -1.18, "work_function_eV": 5.04, "largest_move_of_a_slab_atom_Å": 0.23, "the_last_copy's_wavenumbers_cm-1": "372 421 487", "structure_Å": "O 2.43 5.61 1.06"}}, {"copies": 4, "per_nm²": 3.9, "each_further_copy_eV": {"rev-vdW-DF2": -3.17, "r²SCAN+rVV10": -3.28, "optB88-vdW": -3.29, "RPBE": -2.65, "range": "0.64 eV, 21% of their mean size (0.12 eV without RPBE)", "signs": "agree"}, "mean_of_all_copies_eV": {"rev-vdW-DF2": -3.17, "r²SCAN+rVV10": -3.29, "optB88-vdW": -3.28, "RPBE": -2.65}, "in_rev-vdW-DF2": {"copies_by_their_bonds": {"O to 2 Al and 1 Ru": 4}, "bonds_to_the_slab_Å": {"O–Al": "1.80 to 1.81", "O–Ru": "2.14 to 2.31"}, "to_the_nearest_other_copy_Å": "3.03", "mean_bader_charge_e": -1.46, "work_function_eV": 5.42, "largest_move_of_a_slab_atom_Å": 0.34, "the_last_copy's_wavenumbers_cm-1": "156 404 604", "structure_Å": "O 8.11 3.43 1.26; O -0.87 6.12 1.08; O 1.20 8.31 1.26; O 6.03 1.23 1.08"}}, {"copies": 6, "per_nm²": 5.9, "each_further_copy_eV": {"rev-vdW-DF2": -3.24, "r²SCAN+rVV10": -3.38, "optB88-vdW": -3.29, "RPBE": -2.71, "range": "0.67 eV, 21% of their mean size (0.14 eV without RPBE)", "signs": "agree"}, "mean_of_all_copies_eV": {"rev-vdW-DF2": -3.19, "r²SCAN+rVV10": -3.32, "optB88-vdW": -3.28, "RPBE": -2.67}, "in_rev-vdW-DF2": {"copies_by_their_bonds": {"O to 2 Al and 1 Ru": 4, "O to 1 Al and 2 Ru": 2}, "bonds_to_the_slab_Å": {"O–Al": "1.80 to 1.81", "O–Ru": "2.04 to 2.17"}, "to_the_nearest_other_copy_Å": "2.97 to 3.65", "mean_bader_charge_e": -1.34, "work_function_eV": 5.68, "largest_move_of_a_slab_atom_Å": 0.37, "the_last_copy_is_bonded": "O to 1 Al and 2 Ru", "the_last_copy's_wavenumbers_cm-1": "369 422 505", "structure_Å": "O 8.01 3.51 1.22; O -0.64 5.94 1.22; O 1.10 8.40 1.22; O 6.27 1.05 1.22; O 2.69 1.76 1.01; O 6.15 6.65 1.01"}}, {"copies": 8, "per_nm²": 7.9, "each_further_copy_eV": {"rev-vdW-DF2": -3.16, "r²SCAN+rVV10": -3.1, "optB88-vdW": -3.33, "RPBE": -2.65, "range": "0.68 eV, 22% of their mean size (0.23 eV without RPBE)", "signs": "agree"}, "mean_of_all_copies_eV": {"rev-vdW-DF2": -3.19, "r²SCAN+rVV10": -3.27, "optB88-vdW": -3.29, "RPBE": -2.66}, "in_rev-vdW-DF2": {"copies_by_their_bonds": {"O to 2 Al and 1 Ru": 8}, "bonds_to_the_slab_Å": {"O–Al": "1.82", "O–Ru": "2.13 to 2.14"}, "to_the_nearest_other_copy_Å": "2.99", "mean_bader_charge_e": -1.44, "work_function_eV": 5.94, "largest_move_of_a_slab_atom_Å": 0.48, "the_last_copy's_wavenumbers_cm-1": "272 469 555", "structure_Å": "O 2.84 3.49 1.23; O 8.03 3.49 1.23; O 6.30 1.05 1.23; O 1.12 1.04 1.24; O 6.30 8.37 1.24; O 1.11 8.38 1.23; O -0.61 5.93 1.23; O 4.57 5.93 1.23"}}, {"copies": 10, "per_nm²": 9.9, "mean_of_all_copies_eV": {"rev-vdW-DF2": -3.13, "r²SCAN+rVV10": -3.23, "optB88-vdW": -3.26, "RPBE": -2.62}, "in_rev-vdW-DF2": {"copies_by_their_bonds": {"O to 2 Al and 1 Ru": 8, "O to 1 Al and 2 Ru": 2}, "bonds_to_the_slab_Å": {"O–Al": "1.74 to 1.80", "O–Ru": "2.02 to 2.34"}, "to_the_nearest_other_copy_Å": "2.85 to 3.08", "mean_bader_charge_e": -1.43, "work_function_eV": 5.91, "largest_move_of_a_slab_atom_Å": 1.33, "the_last_copy_is_bonded": "O to 2 Al and 1 Ru", "the_last_copy's_wavenumbers_cm-1": "201 455 596", "structure_Å": "O 4.09 6.24 1.18; O 6.99 0.55 1.70; O -1.04 6.21 1.33; O 8.63 3.29 1.64; O 1.49 7.87 1.67; O 4.14 0.78 1.16; O 5.82 3.17 1.16; O 2.05 4.05 1.23; O 0.69 1.35 1.17; O 6.42 8.28 1.19"}}, {"copies": 12, "per_nm²": 11.8, "mean_of_all_copies_eV": {"rev-vdW-DF2": -3.12, "r²SCAN+rVV10": -3.24, "optB88-vdW": -3.25, "RPBE": -2.59}, "in_rev-vdW-DF2": {"copies_by_their_bonds": {"O to 2 Al and 1 Ru": 6, "O to 1 Al and 2 Ru": 4, "O to 2 Al": 2}, "bonds_to_the_slab_Å": {"O–Al": "1.74 to 1.77", "O–Ru": "2.03 to 2.33"}, "to_the_nearest_other_copy_Å": "2.92 to 3.03", "mean_bader_charge_e": -1.39, "work_function_eV": 6.07, "largest_move_of_a_slab_atom_Å": 1.09, "the_last_copy_is_bonded": "O to 1 Al and 2 Ru", "the_last_copy's_wavenumbers_cm-1": "378 422 631", "structure_Å": "O 4.11 6.26 1.25; O 6.85 0.65 1.61; O -0.06 5.54 1.61; O 8.57 3.11 1.68; O 1.65 7.99 1.68; O 3.98 0.83 1.02; O 5.72 3.30 1.02; O 2.76 3.55 1.28; O 0.65 1.37 1.25; O 6.22 8.43 1.28; O 7.43 5.72 1.02; O -1.19 8.19 1.02"}}, {"copies": 13, "per_nm²": 12.8, "mean_of_all_copies_eV": {"rev-vdW-DF2": -3.03, "r²SCAN+rVV10": -3.15, "optB88-vdW": -3.16, "RPBE": -2.48}, "in_rev-vdW-DF2": {"copies_by_their_bonds": {"O to 2 Al and 1 Ru": 8, "O to 1 Al and 2 Ru": 4, "O to 2 Al and 2 Ru": 1}, "bonds_to_the_slab_Å": {"O–Al": "1.71 to 1.95", "O–Ru": "1.99 to 2.29"}, "to_the_nearest_other_copy_Å": "2.58 to 2.90", "mean_bader_charge_e": -1.39, "work_function_eV": 5.7, "largest_move_of_a_slab_atom_Å": 1.59, "the_last_copy_is_bonded": "O to 1 Al and 2 Ru", "the_last_copy's_wavenumbers_cm-1": "345 455 632", "structure_Å": "O 2.23 5.48 1.21; O 9.40 0.95 1.21; O 3.57 3.04 1.94; O 1.78 0.51 1.94; O -1.28 6.35 1.19; O 7.41 3.98 1.19; O 4.14 0.74 0.61; O 1.24 8.00 1.15; O 6.69 1.05 1.14; O 6.66 7.98 1.71; O 5.06 5.72 1.71; O 3.79 8.32 0.82; O 0.74 3.15 1.18"}}, {"copies": 14, "per_nm²": 13.8, "mean_of_all_copies_eV": {"rev-vdW-DF2": -2.97, "r²SCAN+rVV10": -3.09, "optB88-vdW": -3.11, "RPBE": -2.4}, "in_rev-vdW-DF2": {"copies_by_their_bonds": {"O to 2 Al and 1 Ru": 8, "O to 1 Al and 2 Ru": 6}, "bonds_to_the_slab_Å": {"O–Al": "1.72 to 1.77", "O–Ru": "2.00 to 2.25"}, "to_the_nearest_other_copy_Å": "2.62 to 2.81", "mean_bader_charge_e": -1.38, "work_function_eV": 5.63, "largest_move_of_a_slab_atom_Å": 1.29, "the_last_copy_is_bonded": "O to 1 Al and 2 Ru", "the_last_copy's_wavenumbers_cm-1": "320 511 699", "structure_Å": "O 2.31 5.70 0.89; O 6.83 8.03 1.79; O 4.03 8.14 0.98; O 3.38 3.14 1.79; O 8.18 3.23 1.48; O 1.27 8.11 1.48; O 6.60 0.99 1.48; O -0.32 5.88 1.48; O 0.58 3.26 0.98; O 9.22 0.81 0.89; O 3.98 0.85 0.70; O 1.62 0.66 1.79; O 5.07 5.54 1.79; O 7.44 5.74 0.70"}}, {"copies": 16, "per_nm²": 15.8, "mean_of_all_copies_eV": {"rev-vdW-DF2": -2.93, "r²SCAN+rVV10": -3.05, "optB88-vdW": -3.08, "RPBE": -2.36}, "in_rev-vdW-DF2": {"copies_by_their_bonds": {"O to 1 Al and 2 Ru": 8, "O to 2 Al": 8}, "bonds_to_the_slab_Å": {"O–Al": "1.71 to 1.74", "O–Ru": "2.03"}, "to_the_nearest_other_copy_Å": "2.73", "mean_bader_charge_e": -1.38, "work_function_eV": 5.74, "largest_move_of_a_slab_atom_Å": 1.33, "the_last_copy_is_bonded": "O to 1 Al and 2 Ru", "the_last_copy's_wavenumbers_cm-1": "308 456 701", "structure_Å": "O 2.41 5.62 0.81; O 6.82 8.01 1.89; O 4.14 8.07 0.81; O 3.36 3.12 1.88; O 8.54 3.12 1.88; O 1.63 8.01 1.88; O 6.82 0.68 1.88; O -0.09 5.57 1.88; O 0.69 3.18 0.81; O 9.32 0.74 0.81; O 4.14 0.74 0.81; O 1.63 0.68 1.88; O 5.09 5.56 1.89; O 7.60 5.63 0.81; O 5.87 3.18 0.81; O -1.04 8.07 0.81"}}], "denser_layers": "With 17 copies PET-MAD's relaxations left no such layer: two copies came within bonding distance (20 starts); one of the slab's atoms left its site (12 starts). DFT didn't try that count. So the last row is where the search ended, and a real layer may saturate before or after it.", "unevenness": "In rev-vdW-DF2 these counts lie above patches of a thinner and a denser layer: 13 (0.42 eV a cell), 14 (0.62 eV a cell). Either the copies gather into islands, or the denser layer rebuilds the face, or the cell or the search missed a lower arrangement.", "lower_structures": ["In rev-vdW-DF2, with 13 in the cell, a start in which one of the slab's atoms left its site ended 1.29 eV a cell lower, so that layer is at best metastable.", "In rev-vdW-DF2, with 16 in the cell, a start in which one of the slab's atoms left its site ended 2.54 eV a cell lower, so that layer is at best metastable."], "whether_the_methods_agree_on_further_copies": {"margin_eV": 0.05, "on_each_member's_sign": {"agree": 4, "disagree": 0}, "on_each_pair's_order": {"agree": 0, "disagree": 1, "too_close_to_tell": 5}}, "doubts": ["Some of these results are doubtful; see the notes after them."], "notes_on_the_results": {"doubts": ["With 10, 12, 13, 14, 16 in the cell, atoms of the slab move by up to 1.6 Å, which the listed structures don't show. So those energies include a lifting of atoms or a rebuilding of the face, which wasn't searched for itself. They can lie several eV a cell above the lowest, so no further copy's energy is listed between such a row and the next."]}, "run_times": ["a search for a fragment's layers with the learned potential PET-MAD (82 atoms): 2,188 s on 16 vCPUs (AMD EPYC).", "anneals by molecular dynamics, and relaxations with a learned potential, and not DFT, 9 runs (65 to 80 atoms): 104 to 162 s each on one shared H100.", "relaxations with a learned potential, and not DFT, 9 runs (65 to 80 atoms): 1 to 3 s each on one shared H100.", "rev-vdW-DF2 relaxation of a slab in our DFT code, 34 runs (64 to 80 atoms): 22 to 314 s each on 16 vCPUs (AMD EPYC, Intel Xeon).", "rev-vdW-DF2 single point on a slab in our DFT code, with a search for lower electronic states, 11 runs (64 to 80 atoms): 40 to 592 s each on 16 vCPUs (AMD EPYC, Intel Xeon).", "r²SCAN+rVV10 single point on a slab in our DFT code, with a search for lower electronic states, 10 runs (64 to 80 atoms): 60 to 348 s each on 16 vCPUs (AMD EPYC, Intel Xeon).", "optB88-vdW single point on a slab in our DFT code, with a search for lower electronic states, 10 runs (64 to 80 atoms): 32 to 104 s each on 16 vCPUs (AMD EPYC, Intel Xeon).", "RPBE single point on a slab in our DFT code, with a search for lower electronic states, 10 runs (64 to 80 atoms): 22 to 85 s each on 16 vCPUs (AMD EPYC, Intel Xeon).", "rev-vdW-DF2 force constants of an adsorbate by finite differences in our DFT code, 9 runs (65 to 80 atoms): 51 to 223 s each on 16 vCPUs (AMD EPYC, Intel Xeon)."]}